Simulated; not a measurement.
{"formula": "NaSc(SeO3)2", "space_group": "Pnma", "property": "an insulator's quasiparticle gap, with spin–orbit coupling", "method": {"name": "G₀W₀ with spin–orbit coupling, starting from the crystal as relaxed in r²SCAN", "program": "dft", "run_in": "G₀W₀ with spin–orbit coupling", "as_run": ["G₀W₀ from r²SCAN, by the DFT code, on the structure that r²SCAN relaxed in the DFT code, with the screening's full dependence on frequency and without phonons. Each band edge is then moved as spin–orbit coupling moves it in r²SCAN."], "by_quantity": ["band gap, least direct gap: G₀W₀ from r²SCAN, plus r²SCAN's shift by spin–orbit coupling"], "in_general": "One step of many-body perturbation theory corrects the band edges, usually r²SCAN's. With elements beyond Ni, each then moves as spin–orbit coupling moves it in r²SCAN. Excitons and phonons are left out. On 23 heavy-atom crystals it missed measured gaps by 0.2 eV on average and 0.9 at worst, mostly too wide. Beyond those, CsF's was 0.8 too narrow. Copper's filled d levels make gaps about 1 eV too narrow, probably partly because our basis is incomplete. The DFT code calculates the quasiparticle levels, and r²SCAN's with and without the coupling. Our own scripts extrapolate the first in plane waves and k-points, interpolate them onto the crystal's denser bands, and add the coupling's effect.", "caveats": ["No parameter was fitted to measurement, but r²SCAN is G₀W₀'s usual start here because it came nearest to measured gaps in tests, which may have included this crystal."]}, "notes": ["G₀W₀ from r²SCAN, by the DFT code, on the structure that r²SCAN relaxed in the DFT code, with the screening's full dependence on frequency and without phonons. Each band edge is then moved as spin–orbit coupling moves it in r²SCAN."], "caution": "Some of these results are doubtful; see the notes after them.", "structure": {"cell": {"a": 12.793, "b": 5.497, "c": 8.149}, "sites": [["Na", "4c", 0.1073, 0.25, 0.0129], ["Sc", "4c", 0.4008, 0.25, 0.2008], ["Se", "4c", 0.2081, 0.25, 0.4952], ["Se", "4c", 0.4293, 0.25, 0.7826], ["O", "4c", 0.336, 0.25, 0.4383], ["O", "4c", 0.476, 0.25, 0.9766], ["O", "8d", 0.0037, 0.5131, 0.1974], ["O", "8d", 0.2102, 0.0079, 0.625]], "relaxed_in": "r²SCAN", "starting_structure": "a measured one from the Crystallography Open Database"}, "values": {"band_gap_by_G₀W₀_plus_r²SCAN's_shift_by_spin–orbit_coupling_in_eV": 6.62, "least_direct_gap_by_G₀W₀_plus_r²SCAN's_shift_by_spin–orbit_coupling_in_eV": 6.64, "excess_of_the_least_direct_gap_over_the_band_gap_by_G₀W₀_plus_r²SCAN's_shift_by_spin–orbit_coupling_in_eV": 0.02}, "notes_on_the_results": {"notes": ["Band gap in G₀W₀, with spin–orbit coupling: 6.62 eV, indirect, from Γ to a point near k = (0.33, 0.08, 0.17). At their nearest, the two edges' k-points lie 0.23 Å⁻¹ apart. The least direct gap is 6.64 eV, at Γ. Other k-points, in another valley or along a flat band, lie so near an edge in energy that whether the gap is direct is too close to tell. Taken at face value, the conduction band is 0.03 eV higher at the zone-boundary point k = (0, 0, 0.5) than at a point near k = (0.33, 0.08, 0.17). Here k is in the reciprocal axes of the conventional cell. Without the coupling the band gap is 6.63 eV. The steps and the error that follow are of that gap.", "In r²SCAN, G₀W₀'s two edge states lie 4.36 eV apart. With bare exact exchange in place of r²SCAN's exchange and correlation they would lie 14.0 eV apart, so screening takes back 7.3 eV. The quasiparticles' weights Z are 0.78 at the top and 0.82 at the bottom.", "Convergence: 8 k-points, with the screening and the empty bands cut off at 100 eV, give an unconverged 6.29 eV. Extrapolating the mesh, from 4 and 8 points, changes that by −0.01 eV. Extrapolating the basis, by runs with harder PAW files and cutoffs of up to 260 eV on a coarser mesh, and by a remainder that is fitted to higher cutoffs in small cells, changes it by +0.34 eV. An edge lies between the mesh's points, where the correction is interpolated. The numerical error is about ±0.09 eV, mostly from the basis."], "on_the_method": {"caveats": ["An edge lies between the mesh's points, where the correction is interpolated. The numerical error is about ±0.09 eV, mostly from the basis."], "uncertainty_of_the_calculation": {"band gap": "0.09 eV"}}}, "run_times": {"this_calculation": ["G₀W₀@r²SCAN quasiparticle energies with their ground state, 4 runs (40 atoms): from 22 s (4 k-points, 1,477 bands, 100 eV screening cutoff) to 70 s (2 k-points, 2,934 bands, 165 eV screening cutoff) on 16 vCPUs (AMD EPYC), summing to 2.7 min.", "G₀W₀@r²SCAN quasiparticle energies with their ground state (40 atoms, 2 k-points, 1,477 bands, 100 eV screening cutoff): 54 s on 4 vCPUs (AMD EPYC).", "G₀W₀@r²SCAN quasiparticle energies with their ground state (40 atoms, 2 k-points, 5,631 bands, 260 eV screening cutoff): 1.9 min on 60 vCPUs (AMD EPYC).", "r²SCAN single point with band energies (40 atoms, 24 k-points, bands at 1 k-point): 14 s on 4 vCPUs (AMD EPYC).", "r²SCAN+SOC single point with band energies (40 atoms, 24 k-points, with a search for the band edges over many further k-points): 50 s on 16 vCPUs (AMD EPYC).", "Together these used 2.9 vCPU-hours."]}}